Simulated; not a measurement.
{"formula": "Ca2AuGa4Al3", "space_group": "P-4m2", "property": "Mössbauer parameters", "of": {"nucleus": "197Au"}, "method": {"name": "r²SCAN", "program": "dft", "known_error": "Those of linear gold(I) were 11 to 38% too small, and those of square-planar gold(III) up to 1.9 mm/s off, most of all where the measured one is near zero."}, "notes": ["Spin–orbit coupling is left out, which can move the gradients at and beside Au. In our tests it moved some heavy elements' by next to nothing, and Bi's in Bi₂Se₃ by over half.", "The line was fitted to shifts from −1.47 to +2.45 mm/s, so one outside that range may be further off."], "structure": {"cell": {"a": 4.241, "c": 11.073}, "sites": [["Ca", "2g", 0, 0.5, 0.2456], ["Au", "1a", 0, 0, 0], ["Ga", "1c", 0.5, 0.5, 0.5], ["Ga", "1d", 0, 0, 0.5], ["Ga", "2g", 0, 0.5, 0.8604], ["Al", "1b", 0.5, 0.5, 0], ["Al", "2g", 0, 0.5, 0.6356]], "relaxed_in": "r²SCAN", "starting_structure": "a calculated one from the Alexandria database"}, "values": {"sites": {"Au": {"isomer_shift_mm_per_s": null, "quadrupole_splitting_mm_per_s": -0.94, "Vzz_1e21_V_per_m2": -8.85, "asymmetry": 0, "Vzz_axis": "along c"}}}, "ground_state": {"method": "r²SCAN", "program": "dft", "energy_above_hull_meV_per_atom": 87, "magnetic_order": "none"}, "notes_on_the_results": {"notes": ["The parameters are for atoms at rest. Velocities are for the γ ray of 77.3 keV. The splitting has the sign of eQVzz, for the ground level's tabulated quadrupole moment Q of +547 mb (Stone, IAEA, INDC(NDS)-0833, 2021).", "At Au the isomer shift comes out as +2.69 mm/s.", "By Löwdin's projections in the DFT code, Au's d orbitals hold 9.57 electrons, and dxy + dx²−y² − (dxz + dyz)/2 − dz² is +0.01, with z along the axis of Vzz. These counts move charge from anions to cations, so they compare only between sites with like neighbours, and to about 0.03 electron. A positive imbalance makes Vzz more positive, but uneven p orbitals, which aren't counted, often outweigh it.", "The isomer shift is against a source in Pt, from the density at the nucleus by a straight line that is fitted to the measured shifts of 12 sites. It misses those by nearly a fifth of their range, so the shift isn't given as a value."]}, "run_times": {"this_property": ["r²SCAN single point with electric field gradients (10 atoms, 1,960 k-points): 41 s on 4 vCPUs (AMD EPYC).", "r²SCAN single point with electric field gradients on a coarser k-mesh as a check (10 atoms, 968 k-points): 87 s on 4 vCPUs (Intel Xeon).", "r²SCAN single point (10 atoms, 432 k-points): 23 s on 4 vCPUs (AMD EPYC).", "Together these used 10 vCPU-minutes."]}}